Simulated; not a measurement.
{"material": "amorphous Ta₅₄Hf₄₆ oxide", "family": "amorphous high-κ oxides", "design": {"base": "Hf", "second": "Ta", "second_percent": 54, "third": null, "third_percent": 0, "fourth": null, "fourth_percent": 0, "nitrogen": 0}, "nominal_atomic_percent": {"Hf": 14.07, "O": 69.42, "Ta": 16.51}, "method": "One cell of this glass, which learned potentials quenched from the melt and DFT then relaxed. One cell's values scatter about the glass's. Springs kept the hot anions from pairing. So fast a quench leaves more disorder than a real glass has, and the composition may really crystallise or unmix. VASP then calculated the cells in r²SCAN+rVV10 at one k-point, without spin. A cell counts as relaxed if no force is over 0.15 eV/Å. A learned potential proposes how the ions follow a strain or a field, and directions in which it slides are pinned. That can leave one cell's modulus a fifth too high. The moduli are Voigt's averages, an upper bound. Neighbours are counted within 1.32 times the cation's usual distance to its three nearest anions, and their means are over the cations. The mean bond length averages each kind of bond's median. The formation energy is from the elements' crystals and molecules, whose runs had their own cutoff and k-meshes, with no correction. The electrons' responses are plain r²SCAN's. The spectrum is of independent electrons on a finer mesh, with the empty bands raised by HSE06's shift. Tauc's line is fitted where α is 30,000 to 200,000 per cm, and no gap is given where it ends well below the cells' lowest transitions. The index is at 633 nm, from ε∞ in a finite field, with that spectrum's dispersion.", "check_against_measurements": {"summary": "Against measurements on dense films and bulk glasses of oxides and oxynitrides, this method's mean error, and its root-mean-square error in a change, were: density 1% low and 5% (45 cases); Young's modulus 18% low and 21% (29 cases); index 1% high and 3% (34 cases); dielectric constant κ 3% low and 37% (76 cases); Tauc gap 13% low and 23% (31 cases, and 1 with no value). Over amorphous materials of all sorts, they were 1% high and 2% for 50 bond lengths, and 1% high and 13% for 53 coordination numbers. No formation energy or thermal conductivity was compared.", "properties": {"density": {"bar": "met", "least_change_taken_as_resolved": "12%"}, "Young's modulus": {"bar": "missed, with an error in a change of 21% (23% among films), against a bar of 11% and 64% for predicting no change", "least_change_taken_as_resolved": "26%"}, "refractive index": {"bar": "missed, with an error in a change of 4.1% among films, against a bar of 3.5% and 19% for predicting no change", "least_change_taken_as_resolved": "7%"}, "dielectric constant κ": {"bar": "missed, with an error in a change of 37% (45% among films), against a bar of 15% and 90% for predicting no change", "least_change_taken_as_resolved": "57%"}, "Tauc gap": {"bar": "missed, with an error in a change of 23%, against a bar of 9% and 39% for predicting no change", "least_change_taken_as_resolved": "26%"}, "mean bond length": {"bar": "missed, with an error in a change of 2.7% among films, against a bar of 2% and 22% for predicting no change", "least_change_taken_as_resolved": "4%"}, "mean coordination number": {"bar": "missed, with an error in a change of 13% (15% among films), against a bar of 10% and 69% for predicting no change", "least_change_taken_as_resolved": "17%"}}}, "atoms_in_the_cell": {"Hf": 14, "O": 68, "Ta": 16}, "density_g_per_cm3": 8.466, "youngs_modulus_gpa": 113.133, "mean_coordination": 6.1, "mean_bond_length_angstrom": 2.031, "formation_energy_ev_per_atom": -3.327, "static_dielectric_constant": 18.573, "refractive_index": 2.098, "tauc_gap_ev": 4.735, "bulk_modulus_gpa": 100.459, "shear_modulus_gpa": 43.105, "electronic_dielectric_constant": 4.247, "hse06_gap_between_levels_at_gamma_ev": 4.597, "failures": [], "structure_from_the_learned_potential": {"cubic_cell_side_angstrom": 10.945, "positions_angstrom": {"Hf": [[7.055, 2.539, 6.406], [10.275, 10.853, 8.22], [1.632, 6.725, 6.188], [0.877, 8.229, 9.238], [3.583, 3.727, 1.641], [3.505, 3.875, 8.566], [8.829, 8.359, 6.52], [4.559, 4.944, 4.584], [10.63, 0.012, 0.803], [5.241, 9.955, 6.751], [2.011, 10.365, 6.157], [10.052, 0.789, 4.922], [1.239, 2.982, 6.341], [10.734, 3.391, 2.615]], "O": [[3.002, 4.128, 6.645], [1.002, 7.685, 3.398], [9.971, 8.902, 1.546], [2.301, 8.489, 5.79], [4.274, 10.641, 0.355], [10.593, 9.859, 10.034], [5.254, 3.895, 0.323], [8.269, 7.251, 0.116], [1.565, 4.203, 1.981], [0.697, 4.88, 5.803], [1.69, 6.801, 8.128], [8.451, 4.013, 10.319], [10.362, 1.688, 9.314], [3.363, 10.68, 7.672], [9.884, 4.844, 4.076], [8.227, 10.8, 8.659], [9.449, 10.25, 6.426], [7.424, 7.583, 8.033], [1.554, 2.926, 8.379], [5.44, 5.585, 6.404], [1.552, 0.464, 10.282], [9.961, 0.115, 2.95], [7.889, 6.353, 2.914], [8.293, 1.534, 5.305], [4.834, 8.174, 7.589], [9.359, 5.335, 8.103], [0.383, 1.002, 6.688], [2.88, 6.191, 4.562], [0.12, 3.987, 10.12], [8.692, 3.201, 2.445], [3.996, 10.436, 5.267], [5.791, 0.917, 6.168], [10.102, 3.397, 6.925], [4.177, 5.73, 8.924], [0.674, 10.269, 4.619], [8.482, 10.733, 0.522], [4.382, 0.68, 3.104], [3.705, 3.159, 3.634], [1.926, 6.823, 1.069], [3.909, 5.615, 2.381], [0.859, 9.607, 7.728], [9.703, 8.107, 8.408], [5.313, 3.123, 5.464], [6.872, 8.964, 5.709], [6.08, 4.32, 3.331], [10.297, 5.179, 1.53], [7.91, 4.162, 5.431], [10.503, 7.024, 6.141], [2.789, 1.792, 1.266], [0.219, 2.441, 4.385], [0.126, 2.025, 0.981], [3.375, 1.905, 9.59], [7.082, 8.895, 2.642], [6.607, 9.259, 10.802], [6.863, 5.594, 9.268], [9.274, 8.62, 4.325], [8.143, 6.629, 5.541], [5.446, 3.312, 8.407], [5.467, 6.896, 4.17], [6.732, 1.773, 10.54], [10.735, 6.675, 10.207], [2.582, 9.132, 9.831], [2.641, 1.567, 5.619], [3.482, 8.875, 2.507], [2.525, 4.109, 10.64], [1.334, 10.327, 1.88], [7.884, 2.731, 8.252], [5.438, 10.716, 8.851]], "Ta": [[3.214, 10.856, 1.851], [7.901, 4.537, 3.459], [2.777, 7.164, 2.763], [8.653, 6.71, 9.284], [1.469, 2.387, 10.323], [10.736, 9.146, 3.332], [6.535, 3.612, 9.959], [3.371, 10.821, 9.554], [0.738, 5.431, 0.419], [6.984, 0.008, 9.971], [9.588, 3.418, 8.883], [5.569, 6.508, 7.96], [9.717, 5.193, 5.933], [8.034, 8.887, 1.054], [7.095, 7.653, 4.156], [4.327, 1.542, 4.834]]}}, "structure_relaxed_by_dft": {"cubic_cell_side_angstrom": 10.833, "positions_angstrom": {"Hf": [[6.902, 2.545, 6.4], [10.194, 10.705, 8.172], [1.676, 6.533, 6.19], [0.939, 8.14, 9.224], [3.604, 3.694, 1.613], [3.487, 3.885, 8.476], [8.764, 8.251, 6.478], [4.468, 4.901, 4.575], [10.468, 0.046, 0.832], [5.178, 9.841, 6.634], [1.97, 10.215, 6.077], [9.887, 0.77, 4.879], [1.212, 2.941, 6.248], [10.62, 3.384, 2.595]], "O": [[2.942, 4.27, 6.546], [0.997, 7.57, 3.316], [9.832, 8.784, 1.528], [2.28, 8.324, 5.753], [4.354, 10.62, 0.314], [10.525, 9.736, 9.997], [5.219, 3.877, 0.286], [8.139, 7.109, 0.182], [1.569, 4.22, 1.976], [0.658, 4.805, 5.661], [1.672, 6.645, 8.143], [8.421, 3.982, 10.247], [10.301, 1.642, 9.281], [3.338, 10.61, 7.535], [9.718, 4.807, 3.994], [8.165, 10.682, 8.601], [9.362, 10.134, 6.358], [7.374, 7.539, 7.994], [1.57, 2.916, 8.27], [5.394, 5.567, 6.358], [1.597, 0.441, 10.136], [9.801, 0.111, 2.914], [7.737, 6.284, 2.87], [8.154, 1.533, 5.294], [4.736, 8.121, 7.556], [9.278, 5.273, 8.011], [0.371, 0.975, 6.635], [2.805, 6.09, 4.451], [0.159, 3.965, 10.0], [8.582, 3.102, 2.409], [3.928, 10.301, 5.134], [5.708, 0.905, 6.075], [9.982, 3.329, 6.833], [4.182, 5.697, 8.914], [0.648, 10.158, 4.551], [8.349, 10.597, 0.546], [4.365, 0.716, 2.991], [3.597, 3.133, 3.611], [1.931, 6.844, 0.971], [3.892, 5.59, 2.276], [0.897, 9.473, 7.688], [9.644, 8.067, 8.356], [5.194, 3.109, 5.437], [6.793, 8.866, 5.667], [5.939, 4.226, 3.247], [10.175, 5.129, 1.499], [7.765, 4.116, 5.37], [10.423, 6.934, 6.116], [2.736, 1.815, 1.182], [0.202, 2.407, 4.348], [0.135, 2.033, 0.994], [3.402, 1.929, 9.464], [6.9, 8.86, 2.665], [6.509, 9.094, 10.667], [6.84, 5.524, 9.171], [9.143, 8.485, 4.277], [8.043, 6.537, 5.507], [5.426, 3.282, 8.248], [5.326, 6.844, 4.126], [6.663, 1.752, 10.475], [10.581, 6.612, 10.122], [2.672, 9.025, 9.755], [2.609, 1.554, 5.589], [3.504, 8.83, 2.42], [2.523, 4.116, 10.538], [1.307, 10.23, 1.847], [7.818, 2.682, 8.218], [5.406, 10.609, 8.692]], "Ta": [[3.21, 10.726, 1.774], [7.765, 4.445, 3.393], [2.79, 7.11, 2.696], [8.63, 6.639, 9.247], [1.496, 2.35, 10.239], [10.616, 9.011, 3.286], [6.523, 3.575, 9.832], [3.408, 10.729, 9.41], [0.776, 5.378, 0.425], [6.897, 10.821, 9.897], [9.541, 3.373, 8.792], [5.547, 6.492, 7.917], [9.582, 5.14, 5.867], [7.891, 8.751, 1.09], [6.978, 7.583, 4.122], [4.266, 1.518, 4.751]]}}, "run_times": ["melt and quench on the learned potential PET-MAD-S 1.6, 5 runs (98 to 102 atoms): 3,656 to 4,637 s each on 4 vCPUs (Intel Xeon).", "r²SCAN+rVV10 relaxation in VASP, 6 runs (98 to 102 atoms): 381 to 978 s each on 16 vCPUs (AMD EPYC, Intel Xeon).", "r²SCAN response to a field in VASP, 4 runs (98 atoms): 1,253 to 2,201 s each on 16 vCPUs (AMD EPYC, Intel Xeon).", "r²SCAN+rVV10 force constants in VASP, 4 runs (98 atoms): 542 to 942 s each on 16 vCPUs (AMD EPYC, Intel Xeon).", "r²SCAN+rVV10 elastic constants in VASP, 6 runs (98 to 102 atoms): 823 to 1,348 s each on 16 vCPUs (AMD EPYC, Intel Xeon).", "HSE06 levels in VASP, 4 runs (98 atoms): 168 to 307 s each on 16 vCPUs (AMD EPYC, Intel Xeon).", "r²SCAN optical spectrum in VASP, 4 runs (98 atoms): 431 to 757 s each on 16 vCPUs (AMD EPYC, Intel Xeon).", "melt and quench on the learned potential PET-MAD-S 1.6 (with VASP's single points, to correct its pressure) (98 atoms): 11,894 s on 4 vCPUs (AMD EPYC)."]}